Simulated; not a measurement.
{"formula": "Ca3In12Ga", "space_group": "P4/mmm", "property": "relaxed structure and formation energy", "method": {"name": "r²SCAN", "program": "dft", "known_error": "On alloys and other crystals with few anions or none in our tests, it missed measured formation enthalpies by 0.05 eV per atom and volumes by 1.5% on average. Its competing phases and elements may have used any of our builds. Put on one zero, their energies agreed within 0.13 meV per atom in nine of ten, but about one magnetic run in fifty ended in another state."}, "notes": ["A learned potential took the relaxation's first steps, and DFT finished it. No distortion of lower symmetry was looked for, except any that an order of spins or orbitals brings, so the crystal may be unstable against one.", "The hull is built from a list of measured and predicted phases of these elements, in the same method. Most of those were relaxed by a learned potential and then loosely by DFT, which in a few left the potential's cell as it was.", "The states at the Fermi level are averaged over about 0.1 eV.", "A label such as Ca1 counts that element's sites, in the structure's order.", "The formation energy is relative to fcc Ca, tetragonal In and α-Ga.", "Our list of phases has no other structure of this formula, so none was compared."], "values": {"formation_energy_eV_per_atom": -0.288, "energy_above_hull_meV_per_atom": 60, "cohesive_energy_eV_per_atom": 2.65, "band_gap_eV": 0.0, "states_at_fermi_level_per_eV_per_atom": 0.38, "unenhanced_sommerfeld_coefficient_mJ_per_K2_per_mol_of_atoms": 0.89, "density_g_per_cm3": 6.41, "volume_Å3_per_atom": 25.39, "magnetic_order": "none", "dimensions_of_bonding": 3, "is_polar": false, "nearest_neighbours_Å": {"In–Ga": 3.22, "In–In": 3.22, "Ca–In": 3.29}, "neighbours": {"Ca1 and Ca2": "12 In at 3.29 to 3.34 Å [cuboctahedron]", "In1 and In3": "4 Ca at 3.29 Å and 8 In at 3.24 to 3.44 Å [cuboctahedron]", "In2": "8 In at 3.22 Å and 4 Ga at 3.29 Å [cuboctahedron]", "In4": "8 In (2 at 3.24, 4 at 3.29 and 2 at 3.32 Å) and 4 Ca (2 at 3.32 and 2 at 3.34 Å) [cuboctahedron]", "In5": "8 In (2 at 3.22, 4 at 3.29 and 2 at 3.44 Å), 2 Ga at 3.22 Å and 2 Ca at 3.34 Å [cuboctahedron]", "Ga": "12 In (8 at 3.22 and 4 at 3.29 Å) [cuboctahedron]"}, "lowest_mixture_of_other_formulas": [{"formula": "CaIn2", "space_group": "P6_3/mmc", "share_of_atoms": 0.516, "formation_energy_eV_per_atom": -0.594, "structure_is_from": "the Materials Project"}, {"formula": "In", "space_group": "Cmce", "share_of_atoms": 0.406, "formation_energy_eV_per_atom": -0.019, "lies_below_the_elements_reference": true, "structure_is_by_analogy": true}, {"formula": "CaGa4", "space_group": "I4/mmm", "share_of_atoms": 0.078, "formation_energy_eV_per_atom": -0.422, "structure_is_from": "the Materials Project"}], "energy_above_that_mixture_meV_per_atom": 60}, "structure": {"cell": {"a": 4.65, "c": 18.787}, "sites": [["Ca", "1a", 0, 0, 0], ["Ca", "2g", 0, 0, 0.2536], ["In", "1c", 0.5, 0.5, 0], ["In", "1d", 0.5, 0.5, 0.5], ["In", "2h", 0.5, 0.5, 0.2465], ["In", "4i", 0, 0.5, 0.1263], ["In", "4i", 0, 0.5, 0.3813], ["Ga", "1b", 0, 0, 0.5]], "relaxed_in": "r²SCAN", "before_relaxation": {"source": "a calculated one from the Alexandria database", "space_group": "P4/mmm", "cell": {"a": 4.71, "c": 18.817}, "sites": [["Ca", "1a", 0, 0, 0], ["Ca", "2g", 0, 0, 0.2521], ["In", "1c", 0.5, 0.5, 0], ["In", "1d", 0.5, 0.5, 0.5], ["In", "2h", 0.5, 0.5, 0.2473], ["In", "4i", 0, 0.5, 0.1262], ["In", "4i", 0, 0.5, 0.38], ["Ga", "1b", 0, 0, 0.5]]}}, "notes_on_the_results": {"notes": ["No moments survive from a start with parallel spins."]}, "run_times": {"relaxation_and_ground_state": ["The learned potential PET-MAD, first guess at the structure, which DFT may not use (16 atoms): 13 s on 4 vCPUs (AMD EPYC).", "r²SCAN single point, 3 runs (16 atoms): from 15 s (98 k-points, light settings) to 27 s (98 k-points, spin-polarised, light settings) on 4 vCPUs (AMD EPYC), summing to 64 s.", "r²SCAN relaxation, 2 runs (16 atoms): 13 s (98 k-points, 6 steps) and 25 s (600 k-points, 5 steps) on 16 vCPUs (AMD EPYC).", "r²SCAN single point with band energies (16 atoms, 144 k-points, bands at 70 k-points): 20 s on 16 vCPUs (AMD EPYC).", "Together these used 21 vCPU-minutes."]}}